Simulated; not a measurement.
{"formula": "Sc3HfIn", "space_group": "P2_1/m", "property": "orbital make-up of the electronic states", "method": {"name": "r²SCAN, with Löwdin's projections of the states", "program": "our DFT code", "known_error": "In our tests on 61 crystals, our DFT code and VASP agreed within 0.05 eV on a centre and 1 point on a share nine times in ten, but another choice of orbitals often changes a share by 10 to 60% of itself, and typically moves a centre by 0.1 eV, or by 0.3 for an early metal's d and 0.7 for a metal's p."}, "notes": ["Our DFT code projects the states on free atoms' orbitals, made orthogonal by Löwdin's method, and our own script averages over energy, so counts and shares are approximate.", "A shell's centre is the mean energy of the middle 80% of its filled states, over all its element's atoms, and its marks are the means around their 10% and 90% points. Its count includes its share of the bonds, so a formally empty shell has one too.", "Energies are from the Fermi level, and states are counted down to −17 eV. A shell may have gaps between its marks, so its centre is a mean and needn't be a level. Weight in a distant band can pull a mark far out, and the centre too.", "Densities of states are of both spins, and are converged to about 5%, except beside narrow peaks and in dips. Those at the Fermi level are averaged over about 0.1 eV, so beside a steep edge they take in its tail.", "The rest of the states lies in shells that aren't named, such as most elements' outer s, or in no orbital, as between the atoms. Most metals' empty p shells aren't projected on, so their neighbours' counts and shares take in part of that weight.", "The d shell of Sc is wide enough to take in part of the neighbours' states, so its weight in the filled states and at the Fermi level can be too high.", "These states are calculated without spin–orbit coupling, which would split Hf 5d and In 5p.", "The remaining notes are on the crystal's structure and ground state.", "r²SCAN can give a metal moments that are too large, or that the real one lacks, and can choose the wrong order."], "caution": "The crystal's structure or ground state is in some doubt; see the notes after the results.", "values": {"filled_shells": {"Sc 3d": {"electrons_per_atom": 1.8, "centre_eV": -1.1, "lower_mark_eV": -3.2, "upper_mark_eV": -0.2}, "Hf 5d": {"electrons_per_atom": 3.1, "centre_eV": -1.2, "lower_mark_eV": -2.8, "upper_mark_eV": -0.3}, "In 5s": {"electrons_per_atom": 1.2, "centre_eV": -5.97, "lower_mark_eV": -6.9, "upper_mark_eV": -3.4}, "In 5p": {"electrons_per_atom": 2.8, "centre_eV": -2.06, "lower_mark_eV": -3.8, "upper_mark_eV": -0.6}}, "states_at_the_fermi_level_per_eV_per_atom": 0.8, "mean_states_per_eV_per_atom_in_ranges_from_the_fermi_level": {"−1.5 to 0 eV": 1.01, "−0.3 to 0 eV": 0.77, "0 to 0.3 eV": 0.72, "0 to 1.5 eV": 1.09}, "shares_at_the_fermi_level_percent": {"Sc 3d": 61, "Hf 5d": 22, "In 5p": 6, "the rest": 11}, "states_at_the_fermi_level_per_eV_per_atom_of_its_element": {"Sc 3d": 0.82, "Hf 5d": 0.87, "In 5s": 0.013, "In 5p": 0.24}}, "structure": {"cell": {"a": 5.653, "b": 5.097, "c": 8.379, "beta": 107.94}, "sites": [["Sc", "2e", 0.1433, 0.25, 0.098], ["Sc", "2e", 0.3323, 0.25, 0.4997], ["Sc", "2e", 0.7502, 0.25, 0.2835], ["Hf", "2e", 0.5071, 0.25, 0.8932], ["In", "2e", 0.9151, 0.25, 0.6949]], "relaxed_in": "r²SCAN", "starting_structure": "a calculated one from the Alexandria database"}, "ground_state": {"method": "r²SCAN", "program": "our DFT code", "energy_above_hull_meV_per_atom": 76, "magnetic_order": "antiferromagnetic", "kind_of_order_is_decided_in_this_method": false}, "notes_on_the_results": {"notes": ["Within 1.5 eV of the Fermi level the density of states, per eV and atom and averaged over about 0.1 eV, is highest (1.53) at +1.30 eV. Within 1.5 eV of the Fermi level it is lowest (0.63) at +0.25 eV.", "The remaining notes are on the crystal's structure and ground state.", "The magnetic order is undecided, since the lowest states are too close to rank with confidence."]}, "run_times": {"this_property": ["Our DFT code, r²SCAN single point with density of states (20 atoms, 147 k-points, 780-point k-mesh for the density of states, spin-polarised): 16 min on 16 vCPUs (Intel Xeon)."]}}